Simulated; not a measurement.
{"conductor": "Ru (hcp)", "space_group": "P6_3/mmc (194)", "shape": "a free-standing (10-10) film with both faces ending in Ru that, as cut, lies 0.78 Å above the next layer", "atoms_in_the_bare_cut's_repeat": "Ru10", "nominal_thickness_nm_at_r²SCAN's_lattice": 1.17, "series": ["The (10-10) films of Ru (hcp) with both faces ending in Ru that, as cut, lies 0.78 Å above the next layer", "Conductors' bare films of about 1.15 nm in thickness"], "about": "The ballistic conductance counts the channels that are open along the current, with the atoms at rest. It's the most that this perfect periodic structure could pass, with ideal contacts, and isn't a resistivity: a real line conducts far less once it's longer than a mean free path, and roughness can scatter its surface's states most.", "method": "Plane-wave PAW DFT in VASP, in r²SCAN, PBEsol and RPBE, at 450 eV, with the datasets Ru_pv, about 15 Å of vacuum and no dipole correction. The structure is r²SCAN's, and in PBEsol and RPBE it's scaled evenly to that method's own bulk volume, without being relaxed again. The self-consistent run, which gives the work function, has a Gaussian smearing of 0.06 eV, and k-points that span 60 Å or more. In its fixed potential we took the bands and their slopes at 1659 k-points in r²SCAN, on a mesh that is 3 times as fine near the Fermi level. Our own script then continued each level linearly across its cell of that mesh, found the chemical potential at 300 K, and averaged the number of open channels over the electrons' energies. The bulk's values are calculated likewise, along the same direction. The nominal thickness is that of a layer that holds the conductor's atoms at the bulk's mean volume for an atom. The excess energy is at 0 K, over as much of the bulk crystal as its atoms make. 1 fΩ m² is 10⁻¹⁵ Ω m², and one quantum is 77.5 µS.", "structure_found_by": "It's a flat cut through the crystal. It keeps r²SCAN's bulk lattice along its plane, in the shortest repeat. PBEsol relaxed all its atoms, both as cut and from a shaken start with no symmetry. The shaken one ended no lower, to within 5 meV, so r²SCAN then relaxed the other. Longer repeats and other packings weren't searched, so it needn't be the lowest form, and a real film might reconstruct or break up. r²SCAN's relaxation has 0.1 eV of smearing, and k-points that span 40 Å or more. With those it also tried a start with parallel moments and one with mixed signs. The cell is 0.048 eV lower with moments, so it was relaxed again with them, and the other methods start from those. Each method's final run also started from larger moments, whose state is taken, with no further relaxation, if it's over 3 meV lower. Another magnetic order may be lower still.", "tests": "Our sums gave free electrons' exact conductance within 1% in one, two and three dimensions, but they can miscount at a node or a small gap, usually upwards, unless the mesh there is very fine. Several metals' bulk conductances are within about 1% of those that a second code, our DFT code, gave by another method, and CoSi's and CuAl2's within 3%. A finer mesh moved most tested bulks' by at most about 1%. In seven films, of Cu, Ru, Mo, NiAl, MoP, CoSi and NbAs, a cutoff of 600 eV, 5 Å more vacuum, denser k-points or a finer mesh for the bands moved r²SCAN's conductance by at most 1.1%, its excess energy by 0.4% and its work function by 0.03 eV (0.7%). ", "lab_check": "The conductance hasn't been checked against measurements. The work functions missed our check, on 24 clean faces of ten elements, in films of 1.5 nm or more, against Derry, Kern and Worth's recommended values (as arXiv:1902.07811 quotes them). On average r²SCAN's were 0.28 eV (5.9%) off, PBEsol's 0.20 eV (4.2%) and RPBE's 0.41 eV (8.7%), mostly too low, where our mark was 5%. Their changes between faces were 38 to 43% off, against a mark of 35%, though about 89% had the right sign.", "doubts": ["Some of these results are doubtful; see the notes after them."], "results": {"r²SCAN": {"ballistic_conductance_along": {"[1-210]": {"in_quanta_of_2e2_over_h_per_nm_of_width": 20.9, "per_area_of_the_cross_section_per_fOhm_m2": 1.38, "the_bulk's_per_fOhm_m2": 1.46, "over_the_bulk's": 0.945, "quanta_with_the_chemical_potential_shifted_by_eV": {"-0.2": 19.5, "-0.1": 20.7, "+0.1": 20.7, "+0.2": 20.3}, "percent_in_the_up_spin": 53, "conductivity_over_the_bulk's_if_all_states_had_one_lifetime": 0.743}, "[0001]": {"in_quanta_of_2e2_over_h_per_nm_of_width": 16.1, "per_area_of_the_cross_section_per_fOhm_m2": 1.06, "the_bulk's_per_fOhm_m2": 1.68, "over_the_bulk's": 0.632, "quanta_with_the_chemical_potential_shifted_by_eV": {"-0.2": 17.2, "-0.1": 16.8, "+0.1": 15.8, "+0.2": 15.8}, "percent_in_the_up_spin": 53, "conductivity_over_the_bulk's_if_all_states_had_one_lifetime": 0.378}}, "density_of_states_at_the_chemical_potential_per_eV_and_atom_of_the_conductor": 0.942, "the_bulk's_density_of_states": 0.771, "work_function_eV": 4.77, "excess_energy_eV_per_atom": 0.456, "excess_energy_per_nominal_surface_J_m2": 3.16, "moments_in_the_atoms'_spheres_muB": {"least": -0.02, "most": 0.48, "sum": 1.08}}, "PBEsol": {"lengths_scaled_by": 0.9942, "ballistic_conductance_along": {"[1-210]": {"in_quanta_of_2e2_over_h_per_nm_of_width": 21.0, "per_area_of_the_cross_section_per_fOhm_m2": 1.39, "the_bulk's_per_fOhm_m2": 1.47, "over_the_bulk's": 0.947, "quanta_with_the_chemical_potential_shifted_by_eV": {"-0.2": 19.4, "-0.1": 20.3, "+0.1": 20.5, "+0.2": 20.6}, "percent_in_the_up_spin": 50, "conductivity_over_the_bulk's_if_all_states_had_one_lifetime": 0.673}, "[0001]": {"in_quanta_of_2e2_over_h_per_nm_of_width": 16.6, "per_area_of_the_cross_section_per_fOhm_m2": 1.1, "the_bulk's_per_fOhm_m2": 1.69, "over_the_bulk's": 0.653, "quanta_with_the_chemical_potential_shifted_by_eV": {"-0.2": 15.7, "-0.1": 16.9, "+0.1": 16.7, "+0.2": 17.6}, "percent_in_the_up_spin": 53, "conductivity_over_the_bulk's_if_all_states_had_one_lifetime": 0.35}}, "density_of_states_at_the_chemical_potential_per_eV_and_atom_of_the_conductor": 1.24, "the_bulk's_density_of_states": 0.777, "work_function_eV": 4.91, "excess_energy_eV_per_atom": 0.486, "excess_energy_per_nominal_surface_J_m2": 3.41, "moments_in_the_atoms'_spheres_muB": {"least": 0.01, "most": 0.17, "sum": 0.46}}, "RPBE": {"lengths_scaled_by": 1.0099, "ballistic_conductance_along": {"[1-210]": {"in_quanta_of_2e2_over_h_per_nm_of_width": 20.6, "per_area_of_the_cross_section_per_fOhm_m2": 1.35, "the_bulk's_per_fOhm_m2": 1.43, "over_the_bulk's": 0.94, "quanta_with_the_chemical_potential_shifted_by_eV": {"-0.2": 19.0, "-0.1": 19.7, "+0.1": 20.4, "+0.2": 20.2}, "percent_in_the_up_spin": 51, "conductivity_over_the_bulk's_if_all_states_had_one_lifetime": 0.691}, "[0001]": {"in_quanta_of_2e2_over_h_per_nm_of_width": 16.4, "per_area_of_the_cross_section_per_fOhm_m2": 1.07, "the_bulk's_per_fOhm_m2": 1.65, "over_the_bulk's": 0.65, "quanta_with_the_chemical_potential_shifted_by_eV": {"-0.2": 16.2, "-0.1": 16.8, "+0.1": 16.0, "+0.2": 16.8}, "percent_in_the_up_spin": 53, "conductivity_over_the_bulk's_if_all_states_had_one_lifetime": 0.361}}, "density_of_states_at_the_chemical_potential_per_eV_and_atom_of_the_conductor": 1.2, "the_bulk's_density_of_states": 0.845, "work_function_eV": 4.61, "excess_energy_eV_per_atom": 0.401, "excess_energy_per_nominal_surface_J_m2": 2.73, "moments_in_the_atoms'_spheres_muB": {"least": 0.01, "most": 0.28, "sum": 0.72}}, "PBEsol+SOC": {"no_result": "It's magnetic in PBEsol, and we added spin–orbit coupling only where there are no moments."}}, "agreement_on_the_conductance_per_area": {"[1-210]": {"range_across_methods_as_percent_of_their_mean": 3, "it_is": "below the bulk's in every method"}, "[0001]": {"range_across_methods_as_percent_of_their_mean": 4, "it_is": "below the bulk's in every method"}}, "inside_the_film": {"about": "In r²SCAN. The shares of the conductance along [1-210] weigh each state by its projections on the atoms' spheres, which favour d orbitals.", "layers": 10, "spacings_of_the_top_layers_in_the_bulk_and_here_A": [[0.782, 0.688], [1.564, 1.543], [0.782, 0.773]], "percent_of_the_conductance_by_layer_from_the_top": [["Ru", 11.5], ["Ru", 10.8], ["Ru", 9.7], ["Ru", 8.6], ["Ru", 9.4], ["Ru", 9.4], ["Ru", 8.6], ["Ru", 9.7], ["Ru", 10.8], ["Ru", 11.5]]}, "structure_in_r²SCAN": {"repeat_A": [[2.7086, 0.0, 0.0], [0.0, 4.2646, 0.0]], "currents'_directions": {"[1-210]": [1.0, 0.0, 0.0], "[0001]": [0.0, 1.0, 0.0]}, "atoms_A": [["Ru", 1.354, 5.331, 7.625], ["Ru", 0.0, 3.198, 8.313], ["Ru", 0.0, 5.331, 9.856], ["Ru", 1.354, 3.198, 10.629], ["Ru", 1.354, 5.331, 12.212], ["Ru", 0.0, 3.198, 12.988], ["Ru", 0.0, 5.331, 14.571], ["Ru", 1.354, 3.198, 15.344], ["Ru", 1.354, 5.331, 16.887], ["Ru", 0.0, 3.198, 17.575]], "their_moments_muB": [0.47, -0.03, 0.02, 0.03, 0.01, 0.01, 0.03, 0.02, -0.03, 0.47]}, "notes_on_the_results": {"doubts": ["It has moments in r²SCAN, unlike the bulk in these runs. r²SCAN tends to overestimate a metal's moments, so they may be too large or spurious.", "The methods differ by over half on the largest moment, which is part of their spread."]}, "run_times": ["r²SCAN relaxation of a bulk crystal, in VASP, 2 runs (2 atoms): 24 to 67 s each on 16 vCPUs (AMD EPYC).", "r²SCAN bands of a bulk crystal, in VASP (2 atoms): 178 s on 16 vCPUs (AMD EPYC).", "PBEsol relaxation of a bulk crystal, in VASP, 2 runs (2 atoms): 9 to 29 s each on 16 vCPUs (AMD EPYC).", "PBEsol bands of a bulk crystal, in VASP (2 atoms): 74 s on 16 vCPUs (AMD EPYC).", "RPBE relaxation of a bulk crystal, in VASP, 2 runs (2 atoms): 18 to 44 s each on 16 vCPUs (AMD EPYC, Intel Xeon).", "RPBE bands of a bulk crystal, in VASP (2 atoms): 67 s on 16 vCPUs (AMD EPYC).", "PBEsol bands with spin–orbit coupling of a bulk crystal, in VASP (2 atoms): 340 s on 16 vCPUs (AMD EPYC).", "PBEsol relaxation of a film, in VASP, 2 runs (10 atoms): 229 to 469 s each on 16 vCPUs (AMD EPYC).", "r²SCAN relaxation of a film, in VASP, 2 runs (10 atoms): 738 to 1,287 s each on 16 vCPUs (AMD EPYC, Intel Xeon).", "r²SCAN single point of a film, in VASP, 3 runs (10 atoms): 731 to 1,609 s each on 16 vCPUs (AMD EPYC).", "r²SCAN bands of a film, in VASP (10 atoms): 21,979 s on 16 vCPUs (AMD EPYC).", "r²SCAN single point of a bulk crystal, in VASP (2 atoms): 294 s on 16 vCPUs (AMD EPYC).", "PBEsol bands of a film, in VASP (10 atoms): 8,960 s on 16 vCPUs (AMD EPYC).", "PBEsol single point of a film, in VASP (10 atoms): 499 s on 16 vCPUs (AMD EPYC).", "PBEsol single point of a bulk crystal, in VASP (2 atoms): 55 s on 16 vCPUs (AMD EPYC).", "RPBE bands of a film, in VASP (10 atoms): 9,701 s on 16 vCPUs (Intel Xeon).", "RPBE single point of a film, in VASP (10 atoms): 846 s on 16 vCPUs (AMD EPYC).", "RPBE single point of a bulk crystal, in VASP (2 atoms): 94 s on 16 vCPUs (AMD EPYC)."]}